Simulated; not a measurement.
{"material": "amorphous Ta₁O₁.₈₂N₀.₄₅ on monolayer WS₂", "family": "amorphous insulators on monolayer channels", "design": {"channel": "WS2", "host": "Ta", "guest": null, "share": 0.2, "nitrogen": 0.2}, "what": "one periodic stack of amorphous Ta₁O₁.₈₂N₀.₄₅ and monolayer WS₂, with two interfaces", "formula": "Ta34W12H8N16O65S24", "method": "A stack is periodic, with one perfect trigonal prismatic sheet of 12 formula units between the two faces of a film of the insulator. The film was melted and quenched alone by the learned potential PET-MAD, with every mass set to 25 u, and four hydrogens on each face, which extra anions balance (two H₂O in an oxide). Restraints kept it within 21 Å, the anions apart, and each hydrogen on an anion near its face. That potential, with D3's dispersion, laid the sheet on the film and set the stack's height. Then r²SCAN+rVV10 relaxed its atoms for up to about eight steps at Γ, and r²SCAN at one other k-point lined up the sheet and the film's middle by the potentials at their atoms. The insulator's edges are medians over 6 cells of the glass alone, which PET-MAD quenched and r²SCAN relaxed. They are from PBE0 with 1/ε∞ of exact exchange, in one snapshot of PET-MAD's zero-point and 300 K vibrations. The sheet is cut from the 2H crystal, as r²SCAN+rVV10 relaxes that. Its edges are the free sheet's in HSE06, each moved as spin–orbit coupling moves r²SCAN's. The code is our DFT code, but for the crystal, the spin–orbit shifts and the glass's ε∞, which are VASP's.", "check_against_measurements": {"summary": "This method failed its check, against 20 barriers for holes by photoemission on MoS₂ and WS₂ of one or more layers. A change of insulator was 1.31 eV off (root mean square), where 0.5 was allowed and predicting no change gives 1.28. The values were 1.0 eV off, and the worst, one each of TiO₂ and ZnO, 2.5 eV. Three changes of channel on silica were 0.95 eV off, against 0.57. Six conduction edges by internal photoemission were from 0.4 eV too low to 1.4 eV too high. These figures are from before hydrogen was tethered to the anions in the melt. The channel's gap, which the barrier for electrons subtracts, is unchecked, as are the density, the permittivity and the bonds.", "properties": {}}, "caveats": ["The barriers rest on the dipoles of the film's faces, which the potential and the assumed amount of hydrogen set, and the standard errors leave that out. The potential feels no long-range field, and nothing keeps a film unpolarised. So a stack's barriers are for the film's middle, between faces whose own can differ by 2 eV. An insulator that is grown on a sheet may meet it quite differently, and its screening of the sheet's gap isn't included.", "A stack has a gap if r²SCAN gives it over 0.3 eV at its one k-point. The others are averaged in, and the mean is unsound if they are the majority.", "By our own rule, a cell is partly crystallised if its cations' strongest Bragg peak is over half a perfect crystal's. Glassy ones have 0.15 to 0.4 of it, and some lie between.", "The hybrid's gaps of these glasses can miss those of real films by about 2 eV either way. Silica's is 9.9 eV against a measured 8.9 (Afanas'ev and Stesmans, 2000).", "The quick quench leaves defects in some films, such as molecules of water, or silicon with under four anions."], "this_stack": {"electron_barrier_ev": -0.091, "hole_barrier_ev": 2.176, "r2scan_gap_at_one_k_point_ev": 1.77}, "mean_of_all_stacks": {"electron_barrier_ev": 0.338, "hole_barrier_ev": 1.748, "percent_with_a_gap": 100.0}, "partly_crystallised": false, "strongest_bragg_peak_of_the_cations": 0.361, "closest_pair_across_without_hydrogen": {"atoms": "S–O", "angstrom": 3.06}, "hydrogens_on_no_anion": 0, "oxygens_with_two_or_more_hydrogens": 0, "quench_ps": 13.8, "structure_from_learned_potential": {"lattice_angstrom": [[10.97, 0.0, 0.0], [-5.485, 9.5, 0.0], [0.0, 0.0, 27.407]], "sites_fractional": [["W", 0.1525, 0.6671, 0.0489], ["S", 0.8198, 0.3339, 0.9923], ["S", 0.82, 0.334, 0.1058], ["W", 0.3183, 0.0001, 0.0497], ["S", 0.9857, 0.6662, 0.9917], ["S", 0.9858, 0.6675, 0.1058], ["W", 0.1531, 0.1667, 0.048], ["S", 0.8189, 0.8329, 0.9912], ["S", 0.8191, 0.8344, 0.1055], ["W", 0.3193, 0.5008, 0.0483], ["S", 0.9856, 0.1667, 0.9911], ["S", 0.9854, 0.1665, 0.1037], ["W", 0.487, 0.8342, 0.0493], ["S", 0.1533, 0.5017, 0.9913], ["S", 0.153, 0.5005, 0.1054], ["W", 0.4855, 0.3333, 0.0488], ["S", 0.153, 0.9994, 0.9915], ["S", 0.1509, 0.0011, 0.1058], ["W", 0.6528, 0.6669, 0.0486], ["S", 0.3198, 0.3338, 0.9913], ["S", 0.3184, 0.3344, 0.1051], ["W", 0.8178, 0.9991, 0.0481], ["S", 0.4864, 0.6679, 0.9917], ["S", 0.4855, 0.666, 0.1058], ["W", 0.6522, 0.1666, 0.049], ["S", 0.3211, 0.8352, 0.993], ["S", 0.3193, 0.8334, 0.1063], ["W", 0.8193, 0.5004, 0.0489], ["S", 0.4834, 0.165, 0.9928], ["S", 0.4858, 0.168, 0.1064], ["W", 0.9856, 0.8332, 0.0484], ["S", 0.6522, 0.4993, 0.9918], ["S", 0.6519, 0.5002, 0.1058], ["W", 0.9866, 0.3348, 0.0483], ["S", 0.6517, 0.0004, 0.9915], ["S", 0.6538, 0.0012, 0.1058], ["O", 0.4946, 0.6572, 0.6061], ["Ta", 0.8859, 0.1804, 0.8217], ["Ta", 0.2108, 0.694, 0.5171], ["O", 0.7236, 0.9375, 0.2173], ["Ta", 0.984, 0.6928, 0.5825], ["Ta", 0.4948, 0.2037, 0.8521], ["O", 0.8558, 0.8426, 0.761], ["Ta", 0.4723, 0.1819, 0.7278], ["O", 0.1999, 0.6259, 0.3124], ["O", 0.7584, 0.0601, 0.5678], ["Ta", 0.3723, 0.2574, 0.5758], ["N", 0.8032, 0.5186, 0.5669], ["O", 0.8575, 0.592, 0.7518], ["O", 0.2311, 0.0607, 0.56], ["O", 0.135, 0.016, 0.4647], ["Ta", 0.5963, 0.8804, 0.2707], ["O", 0.7891, 0.4737, 0.4653], ["Ta", 0.7162, 0.4371, 0.6373], ["O", 0.8466, 0.3397, 0.6299], ["Ta", 0.1862, 0.077, 0.3488], ["Ta", 0.8631, 0.973, 0.7133], ["O", 0.9274, 0.5879, 0.6499], ["Ta", 0.1902, 0.6447, 0.3818], ["Ta", 0.4526, 0.9982, 0.366], ["O", 0.2354, 0.4718, 0.2156], ["Ta", 0.4883, 0.603, 0.5408], ["N", 0.5585, 0.3096, 0.5935], ["N", 0.3526, 0.8132, 0.3915], ["O", 0.8715, 0.2288, 0.4374], ["O", 0.267, 0.1952, 0.638], ["Ta", 0.1828, 0.2815, 0.2415], ["O", 0.3561, 0.6388, 0.5109], ["O", 0.5055, 0.9666, 0.3035], ["O", 0.0723, 0.2299, 0.8417], ["O", 0.0424, 0.0253, 0.6834], ["O", 0.122, 0.6009, 0.4573], ["O", 0.6489, 0.5575, 0.6517], ["O", 0.5781, 0.6241, 0.7437], ["Ta", 0.547, 0.6581, 0.6724], ["N", 0.6473, 0.3305, 0.7017], ["Ta", 0.2269, 0.2406, 0.8044], ["N", 0.9619, 0.7599, 0.8423], ["O", 0.8552, 0.3351, 0.8138], ["O", 0.6592, 0.7774, 0.5312], ["O", 0.8681, 0.7583, 0.4458], ["Ta", 0.487, 0.6336, 0.7982], ["O", 0.3834, 0.2874, 0.8504], ["O", 0.3681, 0.4763, 0.6856], ["O", 0.6902, 0.4686, 0.8175], ["O", 0.9926, 0.1773, 0.2157], ["N", 0.5641, 0.1993, 0.7873], ["O", 0.3627, 0.0208, 0.8639], ["O", 0.9277, 0.4051, 0.7266], ["Ta", 0.8297, 0.9359, 0.5517], ["O", 0.0024, 0.0994, 0.5913], ["Ta", 0.0933, 0.9888, 0.617], ["O", 0.7757, 0.0859, 0.8701], ["N", 0.5177, 0.692, 0.299], ["O", 0.3928, 0.0693, 0.4259], ["O", 0.1354, 0.8464, 0.6268], ["O", 0.2255, 0.4928, 0.3969], ["O", 0.4017, 0.9886, 0.7068], ["O", 0.1652, 0.0492, 0.8158], ["O", 0.3465, 0.4077, 0.5638], ["Ta", 0.2245, 0.2943, 0.6917], ["O", 0.2963, 0.2423, 0.2101], ["Ta", 0.9479, 0.6417, 0.4516], ["Ta", 0.8344, 0.1874, 0.5025], ["O", 0.9753, 0.2924, 0.3408], ["Ta", 0.9248, 0.2204, 0.6151], ["N", 0.2733, 0.412, 0.3019], ["Ta", 0.826, 0.1197, 0.3702], ["O", 0.6428, 0.6886, 0.8383], ["O", 0.0436, 0.9144, 0.3768], ["O", 0.8195, 0.0625, 0.7658], ["Ta", 0.7632, 0.3968, 0.7681], ["O", 0.0216, 0.1332, 0.3902], ["O", 0.1196, 0.1342, 0.2969], ["Ta", 0.663, 0.3926, 0.5231], ["O", 0.3321, 0.46, 0.8067], ["Ta", 0.9403, 0.954, 0.4304], ["O", 0.5753, 0.5076, 0.5108], ["O", 0.4662, 0.7703, 0.6924], ["N", 0.1879, 0.7609, 0.8872], ["O", 0.6471, 0.1093, 0.3816], ["O", 0.2798, 0.2499, 0.3814], ["Ta", 0.1632, 0.332, 0.3586], ["Ta", 0.3368, 0.8023, 0.7299], ["O", 0.1119, 0.2566, 0.7479], ["N", 0.3342, 0.2379, 0.739], ["Ta", 0.3206, 0.598, 0.2687], ["O", 0.3259, 0.8915, 0.5103], ["Ta", 0.0248, 0.4851, 0.6724], ["O", 0.1868, 0.6499, 0.6977], ["N", 0.0913, 0.3521, 0.6521], ["N", 0.9245, 0.8376, 0.5839], ["O", 0.7622, 0.0154, 0.3122], ["O", 0.972, 0.3108, 0.5435], ["O", 0.7767, 0.939, 0.4034], ["O", 0.1376, 0.6294, 0.5796], ["N", 0.6479, 0.2705, 0.8991], ["O", 0.2148, 0.8222, 0.7774], ["Ta", 0.8056, 0.6825, 0.8028], ["O", 0.4311, 0.2341, 0.5079], ["Ta", 0.1609, 0.8719, 0.8358], ["N", 0.4233, 0.7731, 0.2284], ["N", 0.041, 0.7271, 0.5136], ["O", 0.4217, 0.7608, 0.7858], ["O", 0.0175, 0.6517, 0.3863], ["O", 0.6873, 0.2304, 0.5121], ["O", 0.3291, 0.0445, 0.3296], ["N", 0.8969, 0.0288, 0.4926], ["O", 0.73, 0.8261, 0.6747], ["Ta", 0.3052, 0.0456, 0.4851], ["O", 0.8375, 0.0975, 0.6676], ["H", 0.4082, 0.7887, 0.193], ["H", 0.9816, 0.1755, 0.1805], ["H", 0.5484, 0.6521, 0.3264], ["H", 0.8201, 0.0167, 0.2202], ["H", 0.6886, 0.2075, 0.9073], ["H", 0.7269, 0.3719, 0.8978], ["H", 0.1088, 0.6739, 0.9029], ["H", 0.2785, 0.7933, 0.9057]]}, "structure_after_r2scan": {"lattice_angstrom": [[10.97, 0.0, 0.0], [-5.485, 9.5, 0.0], [0.0, 0.0, 27.407]], "sites_fractional": [["W", 0.1597, 0.7481, 0.0508], ["S", 0.8263, 0.415, 0.9939], ["S", 0.8263, 0.415, 0.1081], ["W", 0.326, 0.0816, 0.0513], ["S", 0.9931, 0.7474, 0.9932], ["S", 0.993, 0.7487, 0.1078], ["W", 0.1605, 0.2481, 0.0505], ["S", 0.8261, 0.9145, 0.9928], ["S", 0.827, 0.9144, 0.1076], ["W", 0.3266, 0.5813, 0.0508], ["S", 0.9932, 0.2483, 0.9933], ["S", 0.9935, 0.2486, 0.107], ["W", 0.493, 0.9143, 0.0513], ["S", 0.1598, 0.5813, 0.9937], ["S", 0.16, 0.5817, 0.1081], ["W", 0.4928, 0.4149, 0.0511], ["S", 0.1606, 0.0816, 0.9931], ["S", 0.158, 0.0803, 0.1077], ["W", 0.66, 0.7482, 0.0505], ["S", 0.327, 0.415, 0.9933], ["S", 0.3262, 0.415, 0.108], ["W", 0.8263, 0.0806, 0.0504], ["S", 0.4929, 0.7484, 0.9935], ["S", 0.4935, 0.7473, 0.1081], ["W", 0.6591, 0.2478, 0.051], ["S", 0.3272, 0.9156, 0.9941], ["S", 0.326, 0.9144, 0.1084], ["W", 0.8263, 0.5817, 0.0508], ["S", 0.4918, 0.2479, 0.9941], ["S", 0.4929, 0.2483, 0.1085], ["W", 0.9929, 0.9146, 0.0501], ["S", 0.6595, 0.581, 0.9934], ["S", 0.6599, 0.5821, 0.1081], ["W", 0.9931, 0.4154, 0.0508], ["S", 0.6589, 0.0804, 0.9941], ["S", 0.6604, 0.0814, 0.1082], ["O", 0.4983, 0.6277, 0.6045], ["Ta", 0.8898, 0.1572, 0.8206], ["Ta", 0.2099, 0.6719, 0.5159], ["O", 0.7237, 0.8894, 0.2221], ["Ta", 0.9815, 0.6699, 0.5812], ["Ta", 0.4997, 0.1875, 0.8513], ["O", 0.8605, 0.8203, 0.76], ["Ta", 0.4744, 0.1594, 0.7267], ["O", 0.1861, 0.6022, 0.3128], ["O", 0.7574, 0.0378, 0.5668], ["Ta", 0.3698, 0.2365, 0.5746], ["N", 0.8022, 0.4954, 0.5661], ["O", 0.8573, 0.5678, 0.7504], ["O", 0.2303, 0.0378, 0.5602], ["O", 0.1308, 0.9963, 0.4657], ["Ta", 0.5857, 0.8378, 0.2709], ["O", 0.781, 0.4467, 0.4635], ["Ta", 0.7163, 0.4134, 0.6369], ["O", 0.8464, 0.3168, 0.6291], ["Ta", 0.1848, 0.054, 0.3467], ["Ta", 0.8643, 0.9516, 0.7129], ["O", 0.9274, 0.5644, 0.6486], ["Ta", 0.1821, 0.6182, 0.383], ["Ta", 0.4473, 0.9709, 0.3659], ["O", 0.1905, 0.4381, 0.2183], ["Ta", 0.4875, 0.5798, 0.5384], ["N", 0.557, 0.2925, 0.5935], ["N", 0.3424, 0.787, 0.394], ["O", 0.87, 0.203, 0.4373], ["O", 0.2665, 0.1746, 0.6369], ["Ta", 0.1585, 0.2498, 0.2402], ["O", 0.3546, 0.6177, 0.5095], ["O", 0.4955, 0.924, 0.3066], ["O", 0.077, 0.2095, 0.8408], ["O", 0.0451, 0.0072, 0.683], ["O", 0.1126, 0.5714, 0.4575], ["O", 0.655, 0.5375, 0.6532], ["O", 0.5778, 0.6021, 0.743], ["Ta", 0.5478, 0.6331, 0.6716], ["N", 0.6499, 0.3062, 0.7007], ["Ta", 0.2327, 0.2227, 0.8043], ["N", 0.9691, 0.7364, 0.8403], ["O", 0.8589, 0.3115, 0.8118], ["O", 0.6575, 0.7548, 0.5296], ["O", 0.8664, 0.7364, 0.4456], ["Ta", 0.4915, 0.6148, 0.7983], ["O", 0.3873, 0.2713, 0.8508], ["O", 0.3684, 0.4532, 0.6842], ["O", 0.6915, 0.4449, 0.8164], ["O", 0.9661, 0.1395, 0.2157], ["N", 0.566, 0.1765, 0.7856], ["O", 0.3704, 0.0049, 0.8619], ["O", 0.9305, 0.3852, 0.7249], ["Ta", 0.8284, 0.9134, 0.5508], ["O", 0.9998, 0.0745, 0.5908], ["Ta", 0.0943, 0.9673, 0.6169], ["O", 0.7813, 0.0656, 0.8693], ["N", 0.5002, 0.6489, 0.2968], ["O", 0.3851, 0.0444, 0.4255], ["O", 0.1309, 0.8224, 0.6269], ["O", 0.2228, 0.4685, 0.3979], ["O", 0.4068, 0.9683, 0.7043], ["O", 0.173, 0.0305, 0.815], ["O", 0.341, 0.3836, 0.5607], ["Ta", 0.2241, 0.2708, 0.6916], ["O", 0.2791, 0.2339, 0.2043], ["Ta", 0.9424, 0.6158, 0.4517], ["Ta", 0.834, 0.1636, 0.5023], ["O", 0.9694, 0.2659, 0.3409], ["Ta", 0.9254, 0.1988, 0.6146], ["N", 0.2573, 0.3824, 0.3003], ["Ta", 0.8184, 0.0904, 0.3694], ["O", 0.6499, 0.6676, 0.8369], ["O", 0.0473, 0.8921, 0.3773], ["O", 0.8159, 0.0358, 0.7653], ["Ta", 0.7653, 0.3725, 0.7671], ["O", 0.02, 0.1068, 0.3876], ["O", 0.1152, 0.1005, 0.2927], ["Ta", 0.6612, 0.3684, 0.5221], ["O", 0.335, 0.4407, 0.8049], ["Ta", 0.9416, 0.931, 0.4296], ["O", 0.574, 0.4839, 0.509], ["O", 0.4662, 0.7459, 0.6895], ["N", 0.2012, 0.7468, 0.8857], ["O", 0.6417, 0.0844, 0.382], ["O", 0.2775, 0.2276, 0.3787], ["Ta", 0.1581, 0.3091, 0.3593], ["Ta", 0.3419, 0.7828, 0.7283], ["O", 0.1111, 0.2332, 0.7475], ["N", 0.3357, 0.2171, 0.7382], ["Ta", 0.2966, 0.5666, 0.2679], ["O", 0.3265, 0.87, 0.5095], ["Ta", 0.0284, 0.4666, 0.671], ["O", 0.1889, 0.6283, 0.6975], ["N", 0.0925, 0.3304, 0.651], ["N", 0.9256, 0.8166, 0.5822], ["O", 0.7505, 0.9857, 0.3125], ["O", 0.9731, 0.288, 0.5428], ["O", 0.7754, 0.9158, 0.404], ["O", 0.1378, 0.6102, 0.5787], ["N", 0.655, 0.2459, 0.8962], ["O", 0.221, 0.8025, 0.7761], ["Ta", 0.8097, 0.6599, 0.8016], ["O", 0.4315, 0.2095, 0.5079], ["Ta", 0.1671, 0.8527, 0.8343], ["N", 0.4111, 0.7472, 0.2306], ["N", 0.0406, 0.707, 0.5126], ["O", 0.4321, 0.7459, 0.7833], ["O", 0.0113, 0.6284, 0.3868], ["O", 0.686, 0.2072, 0.5127], ["O", 0.3319, 0.0254, 0.3286], ["N", 0.8962, 0.0067, 0.4919], ["O", 0.7298, 0.8047, 0.6748], ["Ta", 0.3015, 0.0215, 0.485], ["O", 0.8386, 0.0763, 0.6673], ["H", 0.3627, 0.7888, 0.2105], ["H", 0.9531, 0.1672, 0.1834], ["H", 0.5311, 0.5839, 0.3114], ["H", 0.8162, 0.9768, 0.2225], ["H", 0.6885, 0.1793, 0.9076], ["H", 0.7301, 0.3477, 0.9012], ["H", 0.1252, 0.6552, 0.9001], ["H", 0.2913, 0.7852, 0.9051]]}, "definitions": "The barrier for holes is the channel's valence edge less the insulator's, and that for electrons is the insulator's conduction edge less the channel's. By our own rule, the glass's valence edge passes over one filled level for every 20 anions, which in oxides usually puts it 0.2 to 0.7 eV under the highest, and with nitrogen can put it further. Its conduction edge passes over up to as many empty levels that are spread over fewer than ten atoms.", "run_times": ["r²SCAN and HSE06 on the channel in our DFT code, 2 runs (3 to 12 atoms): 22 to 28 s each on 16 vCPUs (AMD EPYC, Intel Xeon).", "melt, quench and vibrations of the glass with PET-MAD, 6 runs (98 atoms): 875 to 1,927 s each on 4 vCPUs (AMD EPYC, Intel Xeon).", "r²SCAN relaxation of the glass in our DFT code, 6 runs (98 atoms): 231 to 606 s each on 16 vCPUs (AMD EPYC, Intel Xeon).", "levels of the glass in our DFT code, once with HSE06 and twice with dielectric-dependent PBE0, 6 runs (98 atoms): 158 to 317 s each on 16 vCPUs (AMD EPYC).", "melt and quench of the film with PET-MAD, 16 runs (123 atoms): 1,409 to 2,409 s each on 4 vCPUs (AMD EPYC).", "relaxation of the sheet on the film with PET-MAD and D3, 16 runs (159 atoms): 415 to 736 s each on 4 vCPUs (AMD EPYC).", "r²SCAN+rVV10 relaxation of the stack in our DFT code, 16 runs (159 atoms): 61 to 128 s each on 16 vCPUs (AMD EPYC, Intel Xeon)."]}